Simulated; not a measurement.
{"formula": "HfZrMoPd", "space_group": "F-43m", "property": "plasma frequency and Fermi velocity", "method": {"name": "r²SCAN", "program": "The DFT code and BoltzTraP2 26.3.1", "known_error": "In our tests on 28 metals, its plasma frequencies missed the measured ones by 13% in the median and were mostly too high, most of all in the magnets Fe and FeSn, at 1.7 and 2.6 times the measured."}, "notes": ["BoltzTraP2 interpolated the bands from 1540 irreducible k-points. The sums over the Fermi surface are at 300 K, without spin–orbit coupling. The plasma frequency is Drude's, unscreened. All electrons are taken to have one mean free path λ, which isn't calculated. Correlations that make electrons heavier are left out."], "structure": {"cell": {"a": 6.614}, "sites": [["Hf", "4a", 0, 0, 0], ["Zr", "4b", 0.5, 0.5, 0.5], ["Mo", "4c", 0.25, 0.25, 0.25], ["Pd", "4d", 0.75, 0.75, 0.75]], "relaxed_in": "r²SCAN", "starting_structure": "a calculated one from the Alexandria database"}, "values": {"plasma_frequency_eV": 3.69, "rms_fermi_velocity_1e5_m_per_s": 4.81, "resistivity_times_mean_free_path_1e-16_ohm_m2": 18.1}, "ground_state": {"method": "r²SCAN", "program": "dft", "energy_above_hull_meV_per_atom": 56, "magnetic_order": "none"}, "notes_on_the_results": {"notes": ["On their own k-mesh, these sums have 0.41 states per eV and atom at the Fermi level."]}, "run_times": {"this_property": ["r²SCAN single point with band energies, 8 runs (4 atoms, 9×9×9 k-mesh): from 11 s (bands at 45 k-points) to 26 s (bands at 320 k-points) on 4 vCPUs (AMD EPYC), summing to 2.5 min.", "r²SCAN single point with band energies (4 atoms, 9×9×9 k-mesh, bands at 1,540 k-points): 13 s on 16 vCPUs (AMD EPYC).", "BoltzTraP2, band interpolation and Boltzmann transport, 5 runs (4 atoms, 4 bands): from 6 s (45 irreducible k-points) to 37 s (1,540 irreducible k-points) on 4 vCPUs (AMD EPYC), summing to 69 s.", "Together these used 18 vCPU-minutes."]}}